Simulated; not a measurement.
{"formula": "BaO2", "space_group": "I4/mmm", "property": "refractive index and optical absorption", "method": {"name": "r²SCAN by independent particles, moved to HSE06's gap, without excitons, local fields, phonons or spin–orbit coupling", "program": "dft", "known_error": "In our tests on 54 crystals with direct gaps over 1.2 eV, it missed the refractive index measured below the gap by 3% on average, while Abbe numbers were about a quarter too high, and absorption near the edge was often only half the measured."}, "notes": ["Local fields, which are strong in a molecule or a molecular ion, would lower the index most along its bonds, and can halve the birefringence.", "The onsets share the error of HSE06's gap. In our tests on 150 semiconductors to which it gave 1 to 4 eV, HSE06 missed the measured gap by 0.3 eV on average, and was up to about 1 eV too narrow in ionic ones.", "Coordinates of k are in the reciprocal axes of the conventional cell.", "The remaining notes are on the crystal's structure and ground state.", "The gap in r²SCAN is typically 20 to 30% too narrow, by our tests."], "caution": "The crystal's structure or ground state is in some doubt; see the notes after the results.", "structure": {"cell": {"a": 3.81, "c": 6.858}, "sites": [["Ba", "2a", 0, 0, 0], ["O", "4e", 0, 0, 0.3921]], "relaxed_in": "r²SCAN", "starting_structure": "a measured one from the Crystallography Open Database"}, "values": {"refractive_index_at_long_wavelengths": 1.81, "electronic_permittivity": 3.29, "refractive_index_at_589_nm": 1.84, "refractive_index_at_589_nm_by_polarisation": {"across c": 1.79, "along c": 1.93}, "birefringence_at_long_wavelengths": 0.135, "birefringence_at_589_nm": 0.138, "abbe_number": 49, "onset_of_direct_absorption_at_1_per_μm_eV": 5.26, "onset_above_band_gap_eV": 1.45, "onset_of_direct_absorption_at_10_per_μm_eV": 5.44, "direct_absorption_at_589_nm_per_μm": 0, "efficiency_of_an_ideal_solar_cell_0.5_μm_thick_by_direct_absorption_percent": 0.0}, "measured": ["Measured: refractive index 1.775 (at 589 nm, middle principal value).", "Measured: refractive index 1.85 (at 589 nm, greatest principal value)."], "ground_state": {"method": "r²SCAN", "program": "dft", "energy_above_hull_meV_per_atom": 0, "magnetic_order": "none"}, "notes_on_the_results": {"notes": ["Every transition is moved up by 1.13 eV, which makes the least direct gap 3.82 eV, as in HSE06. That is also its band gap.", "The transition across r²SCAN's least direct gap, at the zone-boundary point k = (0, 0, 1), is forbidden or nearly so: its Kane energy 2|p|²/m is under 0.01 eV. No transition at that point up to 3.0 eV higher has a mean Kane energy of 1 eV.", "Direct absorption that is under 1 per μm, but can still matter in a thick piece, begins at the least direct gap of 3.82 eV.", "The polarisations' onsets lie close together: their spread, from where one reaches 1 per μm to where all do, is 0.07 eV.", "Up to 11 eV, the mean ε₂, smoothed, has peaks of 0.63 at 5.5 eV, 4.8 at 8.1 eV, 4.2 at 9.4 eV and 7.6 at 10.1 eV.", "The remaining notes are on the crystal's structure and ground state.", "Learned potentials relaxed some other structures of this formula and put them higher, and DFT didn't calculate them, so one may still be lower."]}, "run_times": {"this_property": ["HSE06 single point with band energies (3 atoms, 6×6×6 k-mesh, bands at 1 k-point): 10 s on 16 vCPUs (Intel Xeon).", "r²SCAN single point with independent-particle optics, 2 runs (3 atoms, 400 k-points): 3 s (1 k-point for the optics, 11 empty bands) and 31 s (16 empty bands) on 4 vCPUs (Intel Xeon).", "Together these used 4.9 vCPU-minutes."]}}